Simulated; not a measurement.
{"formula": "Sr5In2Sn", "space_group": "I4/mcm", "property": "electric field gradients and quadrupole couplings", "method": {"name": "r²SCAN", "program": "dft", "known_error": "In our tests on 74 crystals, none a known magnet or with a U, 83 quadrupole couplings lay typically 10% from the measured ones, but small ones can be far off, and in four salts with nearly degenerate d orbitals Fe's Mössbauer splittings were mostly 1.6 to 3 times too large."}, "notes": ["The gradients are for atoms at rest. Vzz is the tensor's principal value of largest size. A coupling is the size of eQVzz/h, for the isotope's tabulated quadrupole moment Q (Stone, IAEA, INDC(NDS)-0833, 2021). A site's number counts its element's sites in the structure's order.", "Spin–orbit coupling is left out, which can move the gradients at and beside In and Sn. In our tests it moved some heavy elements' by next to nothing, and Bi's in Bi₂Se₃ by over half.", "The gradients are those of the magnetic state, whose order, uneven filling of the orbitals or slight distortion can give a site a gradient or an asymmetry that the structure's symmetry forbids. Where it makes a site's atoms differ, the largest is given. An NQR line leaves out the hyperfine field of that order, which would split it."], "caution": "Some of these results are doubtful; see the notes after them.", "values": {"sites": {"Sr1": {"Vzz_1e21_V_per_m2": 4.44, "asymmetry": 0.0, "isotope": "87Sr", "quadrupole_coupling_size_MHz": 32.7, "highest_NQR_line_MHz": 5.46}, "Sr2": {"Vzz_1e21_V_per_m2": 2.51, "asymmetry": 0.28, "isotope": "87Sr", "quadrupole_coupling_size_MHz": 18.5, "highest_NQR_line_MHz": 3.06}, "In": {"Vzz_1e21_V_per_m2": -8.37, "asymmetry": 0.33, "Vzz_axis": "at right angles to c (towards a neighbouring In)", "isotope": "115In", "quadrupole_coupling_size_MHz": 156, "highest_NQR_line_MHz": 25.8}, "Sn": {"Vzz_1e21_V_per_m2": -0.63, "asymmetry": 0.0}}}, "structure": {"cell": {"a": 8.726, "c": 16.307}, "sites": [["Sr", "4c", 0, 0, 0], ["Sr", "16l", 0.1785, 0.6785, 0.1442], ["In", "8h", 0.386, 0.886, 0], ["Sn", "4a", 0, 0, 0.25]], "relaxed_in": "r²SCAN", "starting_structure": "a calculated one from the Alexandria database"}, "ground_state": {"method": "r²SCAN", "program": "dft", "energy_above_hull_meV_per_atom": 37, "magnetic_order": "ferromagnetic", "kind_of_order_is_decided_in_this_method": false}, "notes_on_the_results": {"notes": ["By Löwdin's projections, In's p orbital along the axis of Vzz holds 0.83 electrons, and the two across it 0.85 each on average. These counts move charge from anions to cations, so they compare only between sites with like neighbours, and to about 0.03 electron. In our tests an imbalance of under 0.2 electron followed the gradient poorly.", "At Sr1, Sr2 and Sn, a coarser mesh of k-points may change the gradient by up to a quarter, or by 0.04 × 10²¹ V/m² where it is small.", "The remaining notes are on the crystal's structure and ground state.", "The magnetic order is undecided, since a rougher run with opposed spins, which are slight within the atomic spheres, ended near or below parallel spins and wasn't followed up. DFT often gives a metal weak moments that the real one lacks, so this one's may not be real."]}, "run_times": {"this_property": ["r²SCAN single point with electric field gradients, 2 runs (16 atoms, spin-polarised): 56 s (147 k-points) and 1.9 min (392 k-points) on 16 vCPUs (AMD EPYC).", "r²SCAN single point (16 atoms, 147 k-points, spin-polarised): 67 s on 16 vCPUs (AMD EPYC).", "Together these used 63 vCPU-minutes."]}}